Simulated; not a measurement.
{"title": "Li dissolved in Ti₅Si₃", "series": ["Guests in Ti₅Si₃, between the sites", "Guests in Ti₅Si₃, on the Si site", "Guests in Ti₅Si₃, on the Ti site", "Li in silicides, between the sites", "Li in silicides, on a metal's site", "Li in silicides, on a non-metal's site"], "method": "Plane-wave PAW DFT in our DFT code, in a neutral periodic cell of the ideal crystal, of fixed size, at 0 K, with no zero-point energy or spin–orbit coupling. The learned potential PET-OMat-S 1.0 proposed starting structures, and gives none of the values. r²SCAN relaxed them with quicker settings: a 2×2×2 k-mesh, a smearing of 0.2 eV, coarser grids, larger cores for a host's late metals, and plane waves that fade out around 390 eV. r²SCAN's energies are single points at those structures, on a 5×5×5 mesh (interpolated from a coarser one) with that cutoff at 390 eV and a search for lower electronic and magnetic states, and are extrapolated from a smearing of 0.1 eV to none. PBEsol, RPBE and optB86b-vdW gave single points on the coarse mesh, with spin only where r²SCAN has moments and with those structures stretched to each one's own lattice, and take r²SCAN's correction for the mesh.", "definitions": "A solution energy is that of putting one guest atom in the crystal, and is positive where that costs energy. The guest comes from body-centred cubic Li. A removed host atom goes to a reservoir at either of two limits. Each is where the host meets that pure element (hexagonal close-packed Ti; diamond-cubic Si) or, if that comes first, where the other element's vacancies cost nothing. Each method has its own limits, which are named as in r²SCAN. These are outer bounds, which ignore antisites, the host's other compounds and any that the guest would form. A relaxation volume is by how much the defect would swell the crystal at a fixed shape (which the bulk modulus also assumes), from the cell's pressure. The strain energy is roughly what that swelling would take off the solution energy, and hasn't been taken off. A route's highest saddle includes the making of any vacancy, and so is its activation energy in equilibrium, along its easiest direction. Routes and sites that aren't listed aren't compared, and may be lower.", "known_errors": "These solution energies haven't been checked against measurements. Interstitials' barriers in compounds haven't been checked against measurements. In compounds, activation energies were on average 51% off the measured ones, and 9 of 10 were too high. That misses our mark for the values. In tests, a final mesh 1.6 times as dense moved 9 solution energies by 0.03 eV on average (0.9% of their size, and 0.06 eV at most). Cells of twice the size moved 15 solution energies by 0.05 eV on average (1.4% of their size, and 0.19 eV at most). VASP in our DFT code's place moved 9 solution energies by 0.01 eV on average (0.3% of their size, and 0.03 eV at most).", "host": {"name": "Ti₅Si₃", "structure": "Mn₅Si₃ type", "space_group": "P6_3/mcm (193)", "r²SCAN lattice constants, Å": [7.444, 7.444, 5.113], "r²SCAN bulk modulus, GPa": 148, "supercell": "144 sites, at least 12.89 Å from their images", "formation energy, eV per atom": {"r²SCAN": -0.81, "PBEsol": -0.84, "RPBE": -0.75, "optB86b-vdW": -0.78}, "r²SCAN chemical potentials, in eV from the pure elements'": {"Ti-rich": {"Ti": 0.0, "Si": -2.17}, "Si-rich": {"Ti": -1.3, "Si": 0.0}}}, "sites": {"on the Ti site": {"solution energy, eV": {"against pure Ti": {"r²SCAN": 1.54, "PBEsol": 1.56, "RPBE": 1.41, "optB86b-vdW": 1.46}, "Ti-rich": {"r²SCAN": 1.54, "PBEsol": 1.56, "RPBE": 1.41, "optB86b-vdW": 1.46}, "Si-rich": {"r²SCAN": 0.23, "PBEsol": 0.22, "RPBE": 0.21, "optB86b-vdW": 0.22}}, "agreement": "r²SCAN, PBEsol, RPBE and optB86b-vdW put its value against pure Ti from 1.41 to 1.56 eV, a spread of 10% of r²SCAN's value.", "in r²SCAN": {"guest's nearest atoms' distances, Å": {"Ti": [2.54, 2.54, 3.13, 3.13, 3.13, 3.13, 3.13, 3.13], "Si": [2.61, 2.61, 2.61, 2.61, 2.61, 2.61]}, "guest's moment, μB": 0.01, "relaxation volume, Å³": -2.2, "those distances in the perfect crystal, Å": {"Ti": [2.56, 2.56, 3.12, 3.12, 3.12, 3.12, 3.12, 3.12], "Si": [2.63, 2.63, 2.63, 2.63, 2.63, 2.63]}, "guest's distance from the site, Å": 0.0, "largest move of a host atom, Å": 0.02, "strain energy of the fixed cell, eV": 0.0, "atoms around the guest (x y z from it, Å)": "Ti 0.00 0.00 2.54; Ti 0.00 0.00 -2.54; Si -1.45 -1.76 -1.27; Si -2.25 -0.37 1.27; Si 1.45 -1.76 1.28; Si 2.25 -0.37 -1.27; Si -0.80 2.14 -1.27; Si 0.80 2.14 1.27; Ti 0.93 -2.69 -1.29; Ti -0.93 -2.69 1.29; Ti 2.80 0.54 1.29; Ti 1.86 2.16 -1.29; Ti -2.80 0.54 -1.29; Ti -1.87 2.16 1.29", "each Wyckoff site's energy over the lowest, with the quicker settings, eV": [["4d", 0.0], ["6g", 0.18]]}}, "on the Si site": {"solution energy, eV": {"against pure Si": {"r²SCAN": 3.6, "PBEsol": 3.69, "RPBE": 3.32, "optB86b-vdW": 3.5}, "Ti-rich": {"r²SCAN": 1.43, "PBEsol": 1.46, "RPBE": 1.32, "optB86b-vdW": 1.43}, "Si-rich": {"r²SCAN": 3.6, "PBEsol": 3.69, "RPBE": 3.32, "optB86b-vdW": 3.5}}, "agreement": "r²SCAN, PBEsol, RPBE and optB86b-vdW put its value against pure Si from 3.32 to 3.69 eV, a spread of 10% of r²SCAN's value.", "in r²SCAN": {"guest's nearest atoms' distances, Å": {"Ti": [2.62, 2.62, 2.62, 2.62, 2.62, 2.63, 2.73, 2.87, 2.88], "Si": [2.92, 2.93]}, "guest's moment, μB": 0.0, "relaxation volume, Å³": 1.9, "those distances in the perfect crystal, Å": {"Ti": [2.56, 2.56, 2.63, 2.63, 2.63, 2.63, 2.66, 2.77, 2.77], "Si": [3.02, 3.02]}, "guest's distance from the site, Å": 0.07, "largest move of a host atom, Å": 0.14, "strain energy of the fixed cell, eV": 0.0, "atoms around the guest (x y z from it, Å)": "Ti -2.23 -0.43 1.29; Ti 1.49 1.72 -1.29; Ti 1.49 1.72 1.30; Ti -2.24 -0.43 -1.29; Ti -0.34 -2.60 0.00; Ti 2.42 -1.01 0.00; Ti -1.37 2.36 0.00; Ti 0.58 -1.00 -2.63; Ti 0.58 -1.00 2.64; Si -0.77 1.33 -2.48; Si -0.77 1.33 2.49"}}, "added, as an interstitial": {"solution energy, eV": {"r²SCAN": 1.98, "PBEsol": 1.88, "RPBE": 1.87, "optB86b-vdW": 1.84}, "agreement": "r²SCAN, PBEsol, RPBE and optB86b-vdW put it from 1.84 to 1.98 eV, a spread of 7% of r²SCAN's value.", "in r²SCAN": {"form": "The guest lies off the sites, 2.12 Å from the nearest.", "guest's nearest atoms' distances, Å": {"Ti": [2.38, 2.38, 2.38, 2.55, 2.55, 2.56], "Si": [3.03, 3.03, 3.05]}, "guest's moment, μB": 0.0, "relaxation volume, Å³": 11.4, "atoms around the guest (x y z from it, Å)": "Ti -1.03 1.79 1.17; Ti -1.03 -1.81 1.16; Ti 2.08 -0.01 1.16; Ti -1.96 -0.01 -1.63; Ti 0.99 1.69 -1.63; Ti 0.99 -1.71 -1.63; Si -2.86 -0.01 1.00; Si 1.44 2.47 1.00; Si 1.44 -2.50 1.00; Si -1.44 2.49 -1.49; Si -1.44 -2.51 -1.49; Si 2.90 -0.01 -1.49", "strain energy of the fixed cell, eV": 0.03}}}, "compared": {"Ti-rich": {"lowest of these sites": {"r²SCAN": "Si site", "PBEsol": "Si site", "RPBE": "Si site", "optB86b-vdW": "Si site"}, "each route's highest saddle over the guest on its lowest site, eV": {"as an interstitial": {"r²SCAN": 0.75, "PBEsol": 0.65, "RPBE": 0.83, "optB86b-vdW": 0.64}, "by Ti vacancies": {"r²SCAN": 5.45, "PBEsol": 5.54, "RPBE": 5.08, "optB86b-vdW": 5.2}}, "lowest of these routes": {"r²SCAN": "as an interstitial", "PBEsol": "as an interstitial", "RPBE": "as an interstitial", "optB86b-vdW": "as an interstitial"}}, "Si-rich": {"lowest of these sites": {"r²SCAN": "Ti site", "PBEsol": "Ti site", "RPBE": "Ti site", "optB86b-vdW": "Ti site"}, "each route's highest saddle over the guest on its lowest site, eV": {"as an interstitial": {"r²SCAN": 1.95, "PBEsol": 1.89, "RPBE": 1.94, "optB86b-vdW": 1.85}, "by Ti vacancies": {"r²SCAN": 4.04, "PBEsol": 4.09, "RPBE": 3.79, "optB86b-vdW": 3.93}}, "lowest of these routes": {"r²SCAN": "as an interstitial", "PBEsol": "as an interstitial", "RPBE": "as an interstitial", "optB86b-vdW": "as an interstitial"}}}, "run_times": ["r²SCAN relaxation of the perfect supercell, in our DFT code (144 atoms): 132 s on 16 vCPUs (AMD EPYC).", "r²SCAN single points at the full cutoff, on the fine mesh with a search for lower electronic states, and on the coarse mesh, in our DFT code, 6 runs (144 to 145 atoms): 1,320 to 3,783 s each on 32 vCPUs (AMD EPYC, Intel Xeon).", "single points in PBEsol, RPBE, optB86b-vdW, in our DFT code, 4 runs (144 to 145 atoms): 230 to 2,343 s each on 8 vCPUs (AMD EPYC, Intel Xeon).", "relaxations of a reference crystal or molecule in each functional, in our DFT code, 8 runs (2 to 16 atoms): 5 to 34 s each on 8 vCPUs (AMD EPYC).", "a search for single sites' forms with the learned potential PET-OMat-S 1.0, which only proposes structures, 2 runs (144 atoms): 91 to 144 s each on 4 vCPUs (AMD EPYC).", "r²SCAN relaxations of one site, in our DFT code, 2 runs (144 atoms): 282 to 342 s each on 8 vCPUs (AMD EPYC, Intel Xeon).", "a search for forms and paths with the learned potential PET-OMat-S 1.0, which only proposes structures (145 atoms): 727 s on 8 vCPUs (AMD EPYC).", "a stretch of the search for the lowest path, which is many r²SCAN relaxations and elastic bands, in our DFT code, 3 runs (145 atoms): 174 to 2,832 s each on 16 vCPUs (AMD EPYC, Intel Xeon)."]}